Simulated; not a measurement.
{"formula": "Nb3AuGa2", "space_group": "Cmmm", "property": "Mössbauer parameters", "of": {"nucleus": "197Au"}, "method": {"name": "r²SCAN", "program": "dft", "known_error": "Those of linear gold(I) were 11 to 38% too small, and those of square-planar gold(III) up to 1.9 mm/s off, most of all where the measured one is near zero."}, "notes": ["Spin–orbit coupling is left out, which can move the gradients at and beside Au. In our tests it moved some heavy elements' by next to nothing, and Bi's in Bi₂Se₃ by over half.", "The line was fitted to shifts from −1.47 to +2.45 mm/s, so one outside that range may be further off."], "values": {"sites": {"Au": {"isomer_shift_mm_per_s": null, "quadrupole_splitting_mm_per_s": -3.11, "Vzz_1e21_V_per_m2": -29.0, "asymmetry": 0.27, "Vzz_axis": "along c"}}}, "structure": {"cell": {"a": 4.07, "b": 11.577, "c": 4.258}, "sites": [["Nb", "2a", 0, 0, 0], ["Nb", "4i", 0, 0.3301, 0], ["Au", "2c", 0.5, 0, 0.5], ["Ga", "4j", 0, 0.1635, 0.5]], "relaxed_in": "r²SCAN", "starting_structure": "a calculated one from the Alexandria database"}, "ground_state": {"method": "r²SCAN", "program": "dft", "energy_above_hull_meV_per_atom": 85, "magnetic_order": "none"}, "notes_on_the_results": {"notes": ["The parameters are for atoms at rest. Velocities are for the γ ray of 77.3 keV. The splitting has the sign of eQVzz, for the ground level's tabulated quadrupole moment Q of +547 mb (Stone, IAEA, INDC(NDS)-0833, 2021).", "At Au the isomer shift comes out as +3.68 mm/s.", "By Löwdin's projections in the DFT code, Au's d orbitals hold 9.46 electrons, and dxy + dx²−y² − (dxz + dyz)/2 − dz² is +0.02, with z along the axis of Vzz. These counts move charge from anions to cations, so they compare only between sites with like neighbours, and to about 0.03 electron. A positive imbalance makes Vzz more positive, but uneven p orbitals, which aren't counted, often outweigh it.", "The isomer shift is against a source in Pt, from the density at the nucleus by a straight line that is fitted to the measured shifts of 12 sites. It misses those by nearly a fifth of their range, so the shift isn't given as a value."]}, "run_times": {"this_property": ["r²SCAN single point with electric field gradients (6 atoms, 3,900 k-points): 57 s on 4 vCPUs (Intel Xeon).", "r²SCAN single point with electric field gradients on a coarser k-mesh as a check (6 atoms, 1,920 k-points): 36 s on 4 vCPUs (Intel Xeon).", "r²SCAN single point (6 atoms, 864 k-points): 26 s on 4 vCPUs (AMD EPYC).", "Together these used 7.9 vCPU-minutes."]}}